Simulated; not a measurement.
{"formula": "Sn2Bi2Po5", "space_group": "P-3m1", "property": "electric field gradients and quadrupole couplings", "method": {"name": "r²SCAN+rVV10", "program": "dft", "known_error": "In our tests on 74 crystals, 83 quadrupole couplings of various elements lay typically 10% from the measured ones, and within 25% four times in five, though small ones can be far off."}, "notes": ["The gradients are for atoms at rest. Vzz is the tensor's principal value of largest size. A coupling is the size of eQVzz/h, for the isotope's tabulated quadrupole moment Q (Stone, IAEA, INDC(NDS)-0833, 2021, and for Bi arXiv:2503.19488). A site's number counts its element's sites in the structure's order. The gradients are calculated with harder PAW data than usual, which can change the gradients at elements other than Bi by about a tenth.", "Spin–orbit coupling is left out, which can move the gradients at and beside Sn, Bi and Po. In our tests it moved some heavy elements' by next to nothing, and Bi's in Bi₂Se₃ by over half.", "The remaining notes are on the crystal's structure and ground state.", "Nearly all the compounds of Po from which the hull is built are copies of like elements' compounds, so a missing competing phase is likelier than usual."], "caution": "Some of these results are doubtful; see the notes after them.", "values": {"sites": {"Sn": {"Vzz_1e21_V_per_m2": null}, "Bi": {"Vzz_1e21_V_per_m2": 0.59, "asymmetry": 0.0, "Vzz_axis": "along c", "isotope": "209Bi", "quadrupole_coupling_size_MHz": 5.99, "highest_NQR_line_MHz": 0.999}, "Po1": {"Vzz_1e21_V_per_m2": 6.03, "asymmetry": 0.0}, "Po2": {"Vzz_1e21_V_per_m2": 1.32, "asymmetry": 0.0}, "Po3": {"Vzz_1e21_V_per_m2": 12.0, "asymmetry": 0.0}}}, "structure": {"cell": {"a": 4.532, "c": 17.963}, "sites": [["Sn", "2d", "1/3", "2/3", 0.1061], ["Bi", "2c", 0, 0, 0.3262], ["Po", "1a", 0, 0, 0], ["Po", "2d", "1/3", "2/3", 0.4243], ["Po", "2d", "1/3", "2/3", 0.7898]], "relaxed_in": "r²SCAN+rVV10", "starting_structure": "a guess, made by putting other elements into another crystal's structure, with its cell estimated from like compounds, by learned potentials and a fit to DFT's volumes"}, "ground_state": {"method": "r²SCAN+rVV10", "program": "dft", "energy_above_hull_meV_per_atom": 6, "magnetic_order": "none"}, "notes_on_the_results": {"notes": ["In 10²¹ V/m², Vzz comes out as +0.22 (asymmetry 0.00) at Sn. That isn't given as a value, since it changes much with the k-points.", "By Löwdin's projections, Bi's p orbital along the axis of Vzz holds 0.92 electrons, and the two across it 0.92 each on average. These counts move charge from anions to cations, so they compare only between sites with like neighbours, and to about 0.03 electron. In our tests an imbalance of under 0.2 electron followed the gradient poorly.", "At Po1, Po2 and Po3, a coarser mesh of k-points may change the gradient by up to a quarter, or by 0.04 × 10²¹ V/m² where it is small.", "The remaining notes are on the crystal's structure and ground state.", "The ground state's bands, in r²SCAN+rVV10, touch or overlap only slightly, and that functional can close a real gap.", "Spin–orbit coupling takes the ground state's density of states at the Fermi level from 0.00 to 0.09 per eV per atom."]}, "run_times": {"this_property": ["r²SCAN+rVV10 single point with electric field gradients, 2 runs (9 atoms, 800 eV cutoff): 66 s (784 k-points) and 1.7 min (1,620 k-points) on 16 vCPUs (Intel Xeon).", "r²SCAN+rVV10 single point (9 atoms, 363 k-points): 24 s on 16 vCPUs (Intel Xeon).", "Together these used 51 vCPU-minutes."]}}